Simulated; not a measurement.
{"formula": "K2TaCl4F2", "space_group": "C2/m", "property": "effective masses", "method": {"name": "r²SCAN+rVV10 without spin–orbit coupling or phonons, as the bare bands' conductivity masses, averaged over each edge's carriers at 300 K", "program": "The DFT code and BoltzTraP2 26.3.1"}, "notes": ["A carrier's mass is the harmonic mean over directions.", "The distance to the next band is the least at one k-point, among the states within 0.1 eV of the edge.", "Spin–orbit coupling on its heavy atoms can change the masses markedly.", "The moments are held in their order, which a real crystal may have lost at 300 K. Another order, even of nearly the same energy, can halve or double a heavy mass.", "Values are capped at 50 mₑ. A heavier mass is only rough, and the interpolation's noise can make it far too light.", "The remaining notes are on the crystal's structure and ground state.", "Without a U, the gap in r²SCAN+rVV10 of a compound with moments on an open d shell can be several times too narrow.", "The magnetic orders were compared without spin–orbit coupling, which is strong on Ta, and can change which is lowest.", "r²SCAN+rVV10 can choose the wrong magnetic order, or give one to a crystal that really has none."], "caution": "Some of these results are doubtful; see the notes after them.", "structure": {"cell": {"a": 8.563, "b": 9.871, "c": 6.486, "beta": 130.21}, "sites": [["K", "4g", 0, 0.2171, 0], ["Ta", "2c", 0, 0, 0.5], ["Cl", "4h", 0, 0.2473, 0.5], ["Cl", "4i", 0.2891, 0, 0.983], ["F", "4i", 0.171, 0, 0.4064]], "relaxed_in": "r²SCAN+rVV10", "starting_structure": "a calculated one, made by putting other elements into a structure from the Materials Project or the Crystallography Open Database and relaxing it with the learned potential PET-OMat"}, "values": {"electron_mass_mₑ": 12, "electron_masses_by_direction_mₑ": {"along b": 6.8, "along a": 10, "normal to the ab plane": "over 50"}, "electron_density_of_states_mass_mₑ": 8.7, "effective_density_of_conduction_states_at_300_K_per_cm3": 6.4e+20, "distance_to_the_next_conduction_band_of_its_spin_eV": 0.0, "hole_mass_mₑ": 44, "hole_masses_by_direction_mₑ": {"along b": 29, "normal to the ab plane": 30, "along a": "over 50"}, "hole_density_of_states_mass_mₑ": 21, "effective_density_of_valence_states_at_300_K_per_cm3": 2.4e+21, "distance_to_the_next_valence_band_of_its_spin_eV": 2.93}, "ground_state": {"method": "r²SCAN+rVV10", "program": "dft", "energy_above_hull_meV_per_atom": 16, "magnetic_order": "antiferromagnetic"}, "notes_on_the_results": {"notes": ["Electrons: 6.79 mₑ along b, 9.97 along a and 410 normal to the ab plane, with a harmonic mean of 12.0. Their density-of-states mass, with all bands and valleys, is 8.66 mₑ. At the edge's own wavevector, the next band of its spin lies 0.10 eV higher. Among the states within 0.1 eV of the edge, that vertical distance falls to zero.", "Holes: 28.9 mₑ along b, 29.6 normal to the ab plane and 2400 along a, with a harmonic mean of 43.6. Their density-of-states mass, with all bands and valleys, is 21.0 mₑ. At the edge's own wavevector, the next band of its spin lies 3.28 eV lower. Among the states within 0.1 eV of the edge, that vertical distance falls to about 2.93 eV.", "The gap of these bands, 1.41 eV, is well under HSE06's, 2.49, so their edges may be other states than the real ones, or have other shapes.", "The magnetic cell is twice as large as the crystal's primitive cell. That folds the bands, so the next band can be the same one, brought from another wavevector."], "on_the_method": {"known_error": "We have no test on magnets or on bands as narrow as its electrons' and holes', whose masses depend strongly on the functional, and whose real carriers often hop as small polarons."}}, "run_times": {"this_property": ["r²SCAN+rVV10 single point with band energies, 4 runs (18 atoms, 100 k-points, spin-polarised): from 16 s (bands at 130 k-points) to 31 s (bands at 320 k-points) on 16 vCPUs, summing to 1.7 min.", "BoltzTraP2, band interpolation and Boltzmann transport (18 atoms, 12 bands, 142 irreducible k-points): 5 s on 4 vCPUs (AMD EPYC).", "Together these used 28 vCPU-minutes."]}}